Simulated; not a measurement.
{"formula": "Zn2FeAl3O8", "space_group": "R-3m", "property": "lattice thermal conductivity", "of": {"temperature_K": 600}, "method": {"name": "the phonons' Boltzmann equation with three-phonon, four-phonon and isotope scattering but none by spins, and wave-like tunnelling between branches, on forces from r²SCAN+U", "program": "The DFT code, phono3py 4.13 and FourPhonon 1.3, with our own scripts for the force constants", "known_error": "In our test of r²SCAN near 300 K on 44 crystals that are bonded in three dimensions, it lay typically 13% above single crystals' measured values and 50% above polycrystals', and one in ten was off by a factor of 2. None of those was a metal or a magnet, or held hydrogen."}, "notes": ["The conductivity is a mean over directions, for the perfect lattice as it is at 0 K, whether or not that survives to this temperature.", "The force constants were fitted to the forces in 46 randomly displaced supercells, with Born charges found by perturbation theory with PBEsol+U, on the crystal as relaxed in that, with a U of 3.5 eV on Fe.", "The forces are those of the antiferromagnetic state that was calculated, at 0 K. Heat that the spins carry is left out, and so is their scattering of phonons. That scattering would lower the lattice's part, above all where the spins are disordered. In our test at 300 K, MnF₂, MnO and MnTe, and NiO and Fe₂O₃ with a U, came out at 0.7 to 1.4 times their measured conductivities, but Cr₂O₃ at 3.4 times.", "The strongest bonds set the cubic forces' share, which says little of a loosely held atom.", "The carriers' medians are weighted by the heat that each mode carries, and that of the free path needn't be the product of the other two. These medians follow whichever modes still carry the heat, so more scattering can raise them.", "Branches are counted from the lowest at each wavevector.", "The phonons' mesh has 729 wavevectors, and a listed mode's share of the heat is that of all its equivalent wavevectors together. The modes nearest Γ also stand for the longer waves that the mesh misses, so their shares, and those of the lowest frequencies, depend on the mesh.", "Tunnelling between branches is in the conductivity, and is left out of the shares of the heat and of the medians.", "The crystal is taken as perfectly ordered, and any mixing of its elements on one kind of site, as in a solid solution, would usually lower the conductivity, and greatly if their masses differ widely.", "An element's sites are numbered in the order in which the structure lists them.", "The heat capacity and the diffusivity too are the vibrations' alone.", "Wavevectors q are in the reciprocal axes of the conventional cell.", "The remaining notes are on the crystal's structure and ground state.", "In our tests on oxides, the gap in r²SCAN with a U missed measured ones by 0.5 eV on average, and was about as often too wide as too narrow.", "r²SCAN+U can choose the wrong magnetic order, or give one to a crystal that really has none."], "values": {"conductivity_W_per_m_K": 11, "conductivity_by_axis_W_per_m_K": {"a": 11, "b": 11, "c": 12}, "isotopically_pure_conductivity_W_per_m_K": 11, "conductivity_in_100_nm_grains_W_per_m_K": 7.2, "frequency_below_which_heat_is_carried_in_100_nm_grains_cm-1": {"50%": 118, "90%": 320}, "percent_of_heat_by_the_lowest_three_branches_in_100_nm_grains": 69, "lattice_thermal_diffusivity_mm2_per_s": 2.8, "isochoric_heat_capacity_MJ_per_m3_K": 3.85, "heat_carriers": {"median_free_path_nm": 46, "median_speed_km_per_s": 4.3, "median_lifetime_ps": 9.1, "percent_of_heat_capacity_that_carries_half_the_heat": 0.57}, "frequency_below_which_heat_is_carried_cm-1": {"50%": 91, "90%": 286}, "percent_of_heat_by_frequency_cm-1": {"0 to 50": 11, "50 to 100": 46, "100 to 150": 22, "150 to 200": 3, "200 to 250": 4, "250 to 300": 6, "300 to 350": 2, "350 to 400": 1, "over 400": 5}, "percent_of_heat_by_branch": {"1": 25, "2": 31, "3": 24, "4": 1, "5": 0, "6": 0, "7 to 42": 19}, "modes_that_carry_the_most_heat": [{"branch": 3, "at": "q = (1/9, 0, 0)", "equivalent_wavevectors": 6, "frequency_cm-1": 63, "speed_km_per_s": 8.3, "lifetime_ps": 22, "percent_of_heat": 6.3}, {"branch": 2, "at": "q = (1/9, 0, 0)", "equivalent_wavevectors": 6, "frequency_cm-1": 36, "speed_km_per_s": 4.8, "lifetime_ps": 38, "percent_of_heat": 3.7}, {"branch": 3, "at": "q = (0, 0, 1/3)", "equivalent_wavevectors": 2, "frequency_cm-1": 70, "speed_km_per_s": 8.8, "lifetime_ps": 26, "percent_of_heat": 3.5}, {"branch": 1, "at": "q = (1/9, 0, 0)", "equivalent_wavevectors": 6, "frequency_cm-1": 31, "speed_km_per_s": 4.3, "lifetime_ps": 42, "percent_of_heat": 3.3}, {"branch": 3, "at": "q = (1/9, 0, 1/3)", "equivalent_wavevectors": 6, "frequency_cm-1": 91, "speed_km_per_s": 8.0, "lifetime_ps": 13, "percent_of_heat": 3.2}, {"branch": 2, "at": "q = (0, 1/9, 1/3)", "equivalent_wavevectors": 6, "frequency_cm-1": 55, "speed_km_per_s": 4.9, "lifetime_ps": 34, "percent_of_heat": 3.1}, {"branch": 2, "at": "q = (1/9, 0, 1/3)", "equivalent_wavevectors": 6, "frequency_cm-1": 55, "speed_km_per_s": 5.1, "lifetime_ps": 30, "percent_of_heat": 3.1}, {"branch": 3, "at": "q = (0, 1/9, 1/3)", "equivalent_wavevectors": 6, "frequency_cm-1": 85, "speed_km_per_s": 7.8, "lifetime_ps": 12, "percent_of_heat": 3.0}], "heat_capacity_weighted_anharmonic_linewidth_percent_of_frequency": 2.5, "cubic_forces_at_classical_thermal_displacements_percent_of_harmonic": 18, "four_phonon_percent_of_heat_carrying_phonons_scattering": 6, "tunnelling_percent_of_conductivity": 7}, "structure": {"cell": {"a": 5.745, "c": 14.334}, "sites": [["Zn", "6c", 0, 0, 0.3743], ["Fe", "3a", 0, 0, 0], ["Al", "9d", 0.5, 0, 0.5], ["O", "6c", 0, 0, 0.2364], ["O", "18h", 0.1516, 0.8484, 0.0927]], "relaxed_in": "r²SCAN+U (U = 2.5 eV on Fe)", "starting_structure": "a calculated one, made by putting other elements into a structure from the Materials Project or the Crystallography Open Database and relaxing it with the learned potential PET-OMat"}, "ground_state": {"method": "r²SCAN+U", "program": "dft", "energy_above_hull_meV_per_atom": 10, "magnetic_order": "antiferromagnetic"}, "notes_on_the_results": {"notes": ["The conductivity would be 6% higher without four-phonon scattering, and unchanged in the relaxation-time approximation.", "Our own correction for the longest sound waves, which phono3py's mesh samples poorly, gives 14% of the conductivity.", "The grains' walls are taken to scatter every phonon. The conductivity in grains includes 0.78 W/(m K) of tunnelling, which was calculated again with the walls' scattering added to the modes' widths.", "Tunnelling isn't calculated again for the mean values without four-phonon scattering and with one isotope of each element, but is held at 0.79 W/(m K).", "By the fitted force constants, the lowest optical mode at Γ is 183 cm⁻¹, with 60% of its kinetic energy on Fe, 26% on Al and 11% on O; and the lowest mode of the waves that double the cell, at q = (1/2, 0, 1/2), is 109 cm⁻¹, moving the atoms mostly perpendicular to c, with 36% of its kinetic energy on Fe, 33% on Zn and 21% on O (18% on O2). A mode can be low because its atoms are heavy, so these shares needn't show which atom is held most loosely.", "A separate calculation of its harmonic spectrum, by frozen waves, found no imaginary mode at its own wavevectors."]}, "run_times": {"this_property": ["Drawing of randomly displaced supercells: 3 s on 4 vCPUs (AMD EPYC).", "r²SCAN+U single point, 50 runs (spin-polarised): from 18 s (84 atoms, 6 k-points) to 55 s (140 atoms, 6 k-points) on 16 vCPUs (AMD EPYC), summing to 29 min.", "PBEsol+U single point (28 atoms, 32 k-points, spin-polarised): 12 s on 4 vCPUs (AMD EPYC).", "PBEsol+U single point (28 atoms, 196 k-points, spin-polarised): 8 s on 16 vCPUs (AMD EPYC).", "PBEsol+U relaxation (28 atoms, 32 k-points, spin-polarised, 5 steps): 8 s on 16 vCPUs (AMD EPYC).", "PBEsol+U single point with band energies, 2 runs (28 atoms, 196 k-points, spin-polarised): 12 s (bands at 22 k-points) and 17 s (bands at 40 k-points) on 16 vCPUs (AMD EPYC).", "PBEsol+U DFPT permittivity and Born charges with their ground state (28 atoms, 64 k-points, further k-points of its own for the field's response, spin-polarised): 36 s on 16 vCPUs (AMD EPYC).", "phono3py and FourPhonon, phonon Boltzmann transport with three-phonon scattering and randomly sampled four-phonon processes, after a fit of force constants to given forces (14 atoms, 729 three-phonon q-points): 6.3 min on 16 vCPUs (AMD EPYC).", "Together these used 9.8 vCPU-hours."]}}